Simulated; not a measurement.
{"fragment": "cyclo[C(CHCH3)CHCHCHCH]", "formula": "C7H8", "face": "Ru(10-11)", "about": "Part of a network of reactions for the thermal atomic layer deposition of Ru on itself. The slab was cut from the crystal at rev-vdW-DF2's lattice (a = 2.711, c = 4.276 Å), and is 6.5 Å thick, with its lowest 50% of atoms held. In rev-vdW-DF2 its surface energy is 10% above that of the lowest face that was tried, (0001). In rev-vdW-DF2's tests of this slab with Cl, CO and an adatom, a finer k-mesh than the energies' moved an energy of adsorption by up to 0.02 eV (1.0%), a wider cell (where the site was the same) by 0.008 eV (0.4%), and more held layers by 0.09 eV (4.8%), where the percentages are of those energies' mean size.", "method": "Plane-wave PAW DFT. rev-vdW-DF2 made the structures and vibrations, from starts that learned potentials proposed, and r²SCAN+rVV10, optB88-vdW and RPBE are single points on those structures. optB88-vdW is close kin to rev-vdW-DF2, so their agreement shows little, and RPBE has no dispersion, so it binds large fragments too weakly. A star marks what is adsorbed. Each fragment is alone in its cell on a clean face, where a film that grows is crowded and rough. Energies are electronic, with no zero-point energy unless they say so. The slab is Ru56, with its lowest 28 atoms held, in a cell of 0.93 nm² by 22.5 Å, with a dipole correction. Its k-mesh is 2×2 shifted for structures and 3×3 for energies, which are extrapolated from a Gaussian smearing of 0.2 eV. Each energy had a search for lower electronic states. rev-vdW-DF2's also tested for a magnet, and the other methods have spin only where it found one. Free molecules and solids were relaxed in rev-vdW-DF2 too, in cells and meshes of their own, and each method has one cutoff for them and the slab. Atoms count as bonded within 1.22 times the sum of their covalent radii plus 0.1 Å, and hollows of different stacking aren't told apart. Wavenumbers are with the slab held still, so by the reduced mass the stretch of a bond to one of its atoms is too low, by up to about half where that atom is much the lighter.", "search": "The learned potential PET-MAD relaxed 112 starts, which were made by docking it at random sites. It then tried 96 changes to the lowest. Another learned potential relaxed 144 more starts. DFT relaxed 5 of the proposed structures.", "known_errors": ["Against 9 binding energies of H, O and small molecules on Ru, Rh and Ir, derived from measurements, the mean absolute error was 0.33 eV (29% of the mean size) in rev-vdW-DF2, 0.49 (43%) in r²SCAN+rVV10, 0.33 (29%) in optB88-vdW and 0.29 (25%) in RPBE. In rev-vdW-DF2, all of them were too strong. RPBE's error is mostly that of NH₃ and two alkanes, which it binds too weakly or not at all. In rev-vdW-DF2, 7 differences between them of over 0.2 eV (0.61 on average) were 25% off, and 100% had the right sign. So rev-vdW-DF2 missed our pass mark (0.2 eV and 25%, with differences under 50% off and 85% right in sign). Trends between faces are barely tested. No measured case had a halogen, a precursor or a large ligand, or was on Mo or a compound.", "A random 75 early fragments were searched again, about three times as hard and from another seed. In rev-vdW-DF2 that found a state over 0.1 eV lower (3% of a mean formation energy) in 6 of them, by at most 0.8 eV. The larger ones among them had had about 50 to 65 starts on PET-MAD, where later ones have 112."], "first_starts_that_became_something_else_on_PET-MAD": {"cyclo[C(CHCH3)CCHCHCH]* + H*": 9, "cyclo[C(CHCH3)CHCCHCH]* + H*": 4}, "adsorption_energy_eV": {"reaction": "cyclo[C(CHCH3)CHCHCHCH](g) → cyclo[C(CHCH3)CHCHCHCH]*", "rev-vdW-DF2": -3.98, "r²SCAN+rVV10": -4.48, "optB88-vdW": -3.73, "RPBE": -1.92, "range": "2.56 eV, 73% of their mean size (0.75 eV without RPBE)", "signs": "agree"}, "formation_energy_eV": {"reaction": "7 CH4(g) → cyclo[C(CHCH3)CHCHCHCH]* + 10 H2(g)", "rev-vdW-DF2": 4.3, "r²SCAN+rVV10": 4.86, "optB88-vdW": 4.49, "RPBE": 7.11, "range": "2.81 eV, 54% of their mean size (0.56 eV without RPBE)", "signs": "agree"}, "desorption": {"about": "Whole, by detailed balance with an ideal gas, assuming that every collision sticks with no barrier, on 15 sites a nm². It may react sooner. The adsorbate's atoms vibrate harmonically on a rigid slab, with imaginary modes and those under 50 cm⁻¹ raised to that, which understates the entropy of what is loosely bound.", "°C": [200, 300, 400], "rev-vdW-DF2_zero_point_change_on_adsorbing_eV": -0.06, "free_energy_of_adsorption_at_10_Pa_eV": {"rev-vdW-DF2": [-2.57, -2.26, -1.96], "r²SCAN+rVV10": [-3.07, -2.76, -2.46], "optB88-vdW": [-2.31, -2.01, -1.71], "RPBE": [-0.51, -0.21, 0.1]}, "log10_rate_constant_per_s": {"rev-vdW-DF2": [-23.4, -16.0, -10.8], "r²SCAN+rVV10": [-28.8, -20.4, -14.6], "optB88-vdW": [-20.7, -13.8, -8.9], "RPBE": [-1.5, 2.1, 4.6], "range": [27.3, 22.5, 19.2], "range_without_RPBE": [8.1, 6.6, 5.7]}}, "in_rev-vdW-DF2": {"bonded": "C to 1 Ru (×4); C to 2 Ru (×2)", "bonds_to_the_slab_Å": {"C5–Ru(s)": [2.23], "C7–Ru(s)": [2.3], "C8–Ru(s)": [2.14], "C10–Ru(s)": [2.31, 2.32], "C12–Ru(s)": [2.3, 2.33], "C14–Ru(s)": [2.14]}, "own_bonds_Å": {"C1–C5": 1.51, "C5–C7": 1.42, "C7–C8": 1.47, "C8–C10": 1.46, "C10–C12": 1.49, "C7–C14": 1.48, "C12–C14": 1.47}, "bader_charge_e": -0.59, "bader_charges_e": {"C1": 0.03, "C5": -0.1, "C7": -0.09, "C8": -0.13, "C10": -0.19, "C12": -0.19, "C14": -0.13}, "work_function_eV": {"clean": 5.2, "with_it": 4.17}, "d_band_centre_of_the_bonded_atoms_when_clean_eV": -1.38, "largest_move_of_a_slab_atom_Å": 0.17, "wavenumbers_cm-1": "71 112 164 184 219 252 296 327 397 411 440 521 600 614 716 753 757 798 818 871 888 900 939 956 991 1011 1044 1147 1181 1214 1241 1248 1322 1355 1403 1412 1459 2783 2805 2865 2914 2997 3017 3050 3069", "poses_and_their_eV_above_it_on_the_structures_mesh": [["C to 1 Ru (×4); C to 2 Ru (×2)", 0.0], ["C to 1 Ru (×6)", 0.06], ["C to 1 Ru (×4); C to 2 Ru (×2)", 0.09], ["C to 1 Ru (×5)", 0.09], ["C to 1 Ru (×6)", 0.19]], "structure_Å": "C1 0.00 0.00 2.94; H2 -0.36 0.95 2.50; H3 -0.20 0.05 4.03; H4 1.09 -0.02 2.80; C5 -0.65 -1.22 2.34; H6 -0.22 -2.17 2.64; C7 -2.04 -1.24 2.03; C8 -2.93 -0.08 1.88; H9 -2.73 0.87 2.39; C10 -4.29 -0.56 1.64; H11 -5.14 -0.02 2.14; C12 -4.25 -2.05 1.64; H13 -5.08 -2.62 2.14; C14 -2.87 -2.46 1.88; H15 -2.61 -3.39 2.40; Ru(s) -0.78 -1.29 0.12; Ru(s) -3.10 0.10 -0.24; Ru(s) -5.81 0.09 0.03; Ru(s) -3.09 -2.68 -0.24; Ru(s) -5.81 -2.67 0.03"}, "run_times": ["a search for a fragment's poses with the learned potential PET-MAD (71 atoms): 441 s on 16 vCPUs (Intel Xeon).", "relaxations with a learned potential, and not DFT (71 atoms): 26 s on one shared H100.", "rev-vdW-DF2 relaxation of a slab, 6 runs (56 to 71 atoms): 27 to 350 s each on 16 vCPUs (AMD EPYC, Intel Xeon).", "rev-vdW-DF2 single point on a slab, with a search for lower electronic states, 4 runs (56 to 71 atoms): 19 to 491 s each on 16 vCPUs (AMD EPYC, Intel Xeon).", "r²SCAN+rVV10 single point on a slab, with a search for lower electronic states, 2 runs (56 to 71 atoms): 134 to 152 s each on 16 vCPUs (AMD EPYC).", "optB88-vdW single point on a slab, with a search for lower electronic states, 2 runs (56 to 71 atoms): 41 to 45 s each on 16 vCPUs (AMD EPYC).", "RPBE single point on a slab, with a search for lower electronic states, 2 runs (56 to 71 atoms): 32 to 65 s each on 16 vCPUs (AMD EPYC, Intel Xeon).", "rev-vdW-DF2 force constants of an adsorbate by finite differences in the DFT code, 3 runs (71 atoms): 311 to 966 s each on 16 vCPUs (AMD EPYC, Intel Xeon)."]}